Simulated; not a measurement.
{"formula": "Ti6ZnAl5", "space_group": "Cmmm", "property": "electric field gradients and quadrupole couplings", "method": {"name": "r²SCAN", "program": "dft", "known_error": "In our tests on 74 crystals, none a known magnet or with a U, 83 quadrupole couplings lay typically 10% from the measured ones, but small ones can be far off, and in four salts with nearly degenerate d orbitals Fe's Mössbauer splittings were mostly 1.6 to 3 times too large."}, "notes": ["The gradients are for atoms at rest. Vzz is the tensor's principal value of largest size. A coupling is the size of eQVzz/h, for the isotope's tabulated quadrupole moment Q (Stone, IAEA, INDC(NDS)-0833, 2021). A site's number counts its element's sites in the structure's order.", "The gradients are those of the magnetic state, whose order, uneven filling of the orbitals or slight distortion can give a site a gradient or an asymmetry that the structure's symmetry forbids. Where it makes a site's atoms differ, the largest is given. An NQR line leaves out the hyperfine field of that order, which would split it.", "The remaining notes are on the crystal's structure and ground state.", "r²SCAN can give a metal moments that are too large, or that the real one lacks, and can choose the wrong order."], "caution": "Some of these results are doubtful; see the notes after them.", "structure": {"cell": {"a": 3.939, "b": 11.859, "c": 8.23}, "sites": [["Ti", "4k", 0, 0, 0.2508], ["Ti", "8n", 0, 0.3333, 0.248], ["Zn", "2b", 0.5, 0, 0], ["Al", "2c", 0.5, 0, 0.5], ["Al", "4i", 0, 0.1651, 0], ["Al", "4j", 0, 0.1672, 0.5]], "relaxed_in": "r²SCAN", "starting_structure": "a calculated one from the Alexandria database"}, "values": {"sites": {"Ti1": {"Vzz_1e21_V_per_m2": 1.5, "asymmetry": 0.46, "isotope": "49Ti", "quadrupole_coupling_size_MHz": 8.98, "highest_NQR_line_MHz": 1.88}, "Ti2": {"Vzz_1e21_V_per_m2": 2.03, "asymmetry": 0.09, "isotope": "49Ti", "quadrupole_coupling_size_MHz": 12.2, "highest_NQR_line_MHz": 2.6}, "Zn": {"Vzz_1e21_V_per_m2": -5.43, "asymmetry": 0.02, "isotope": "67Zn", "quadrupole_coupling_size_MHz": 16.0, "highest_NQR_line_MHz": 4.8}, "Al1": {"Vzz_1e21_V_per_m2": -2.65, "asymmetry": 0.06, "Vzz_axis": "along c", "isotope": "27Al", "quadrupole_coupling_size_MHz": 9.41, "highest_NQR_line_MHz": 2.82}, "Al2": {"Vzz_1e21_V_per_m2": -2.63, "asymmetry": 0.07, "Vzz_axis": "along c", "isotope": "27Al", "quadrupole_coupling_size_MHz": 9.31, "highest_NQR_line_MHz": 2.79}, "Al3": {"Vzz_1e21_V_per_m2": -2.44, "asymmetry": 0.08, "Vzz_axis": "along c", "isotope": "27Al", "quadrupole_coupling_size_MHz": 8.65, "highest_NQR_line_MHz": 2.59}}}, "ground_state": {"method": "r²SCAN", "program": "dft", "energy_above_hull_meV_per_atom": 3, "magnetic_order": "antiferromagnetic", "kind_of_order_is_decided_in_this_method": false}, "notes_on_the_results": {"notes": ["By Löwdin's projections, Al1's p orbital along the axis of Vzz holds 1.04 electrons, and the two across it 0.76 each on average; Al2's p orbital along the axis of Vzz holds 1.01 electrons, and the two across it 0.86 each on average; Al3's p orbital along the axis of Vzz holds 1.01 electrons, and the two across it 0.77 each on average. These counts move charge from anions to cations, so they compare only between sites with like neighbours, and to about 0.03 electron. In our tests such counts followed large changes of a gradient, but not always those of about 10%.", "At Ti1, Ti2 and Zn, a coarser mesh of k-points may change the gradient by up to a quarter, or by 0.04 × 10²¹ V/m² where it is small.", "The remaining notes are on the crystal's structure and ground state.", "The magnetic order is undecided, since the lowest states are too close to rank with confidence.", "In its magnetic order, a distortion strains the crystal by up to 0.4% and shifts atoms by up to 0.01 Å, which is averaged out in the structure that is given."]}, "run_times": {"this_property": ["r²SCAN single point with electric field gradients, 2 runs (24 atoms, spin-polarised): 69 s (240 k-points) and 86 s (480 k-points) on 16 vCPUs (AMD EPYC).", "r²SCAN single point (24 atoms, 288 k-points, spin-polarised): 98 s on 16 vCPUs (AMD EPYC).", "Together these used 67 vCPU-minutes."]}}